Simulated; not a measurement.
{"formula": "NdAl3(BO3)4", "space_group": "R32", "property": "piezoelectric response", "method": {"name": "r²SCAN, from the Berry phases and stresses of strained cells, the Born charges and the vibrations at Γ, at 0 K", "program": "our DFT code", "known_error": "In our tests of r²SCAN on three crystals like wurtzite, d₃₃ was 2 to 20% from the measured one, and a soft crystal's coefficients, or those whose electrons' and atoms' parts largely cancel, can be much further off; none of those tests used our PAW files with 4f in the core."}, "notes": ["The coefficients are the independent ones of one domain, in Voigt's notation, with x along a and y in the plane of a and b. e is for a held strain, and d for a free crystal. Both change sign in the inverted crystal.", "The remaining notes are on the crystal's structure and ground state.", "Nd is calculated as trivalent, with its 4f electrons held in the core, so their moment and levels are left out. Its PAW file is pslibrary's, regenerated with an added f projector that was set by agreement with VASP.", "The gap in r²SCAN is usually too narrow, but the 4f levels that are left out, above all Pr's and Tb's, can really lie inside a wide gap, and make the real one narrower still."], "structure": {"cell": {"a": 9.34, "c": 7.308}, "sites": [["Nd", "3a", 0, 0, 0], ["Al", "9d", 0.4437, 0, 0], ["B", "3b", 0, 0, 0.5], ["B", "9e", 0.5588, 0, 0.5], ["O", "9e", 0.1487, 0, 0.5], ["O", "9e", 0.4101, 0, 0.5], ["O", "18f", 0.0339, 0.8133, 0.1927]], "relaxed_in": "r²SCAN", "starting_structure": "a calculated one from the Materials Project"}, "values": {"largest_longitudinal_e_C_per_m2": 0.96, "largest_longitudinal_d_pC_per_N": 6.1, "largest_shear_d_pC_per_N": 13.4, "size_of_hydrostatic_d_pC_per_N": 0.0, "largest_longitudinal_g_mV_m_per_N": 60.8, "largest_thickness_coupling_k2_percent": 2.6, "largest_shear_thickness_coupling_k2_percent": 11.6, "largest_clamped_film_e31f_C_per_m2": 1.58, "largest_harvesting_figure_GPa": 28.7, "e_C_per_m2": {"e11": -0.96, "e14": 0.35}, "d_pC_per_N": {"d11": -6.0, "d14": 8.3}, "elastic_constants_GPa": {"C11": 400, "C12": 210, "C13": 105, "C33": 257, "C44": 74.7, "C14": 22.8}}, "ground_state": {"method": "r²SCAN", "program": "our DFT code", "energy_above_hull_meV_per_atom": 0, "magnetic_order_without_4f_moments": "none"}, "notes_on_the_results": {"notes": ["The longitudinal e is largest in size along a, at −0.96 C/m². Of that, +0.26 comes from the electrons with the atoms held, and −1.22 from the atoms' shifts, to which the vibration at 108 cm⁻¹ (55% Nd and 31% O, by kinetic energy) gives −0.90.", "A plate's most nearly longitudinal thickness vibration has a coupling k² of up to 2.6%, with the plate's normal along a. Along it, the static permittivity with the cell held is 9.6, and the stiffness against stretching is 400 GPa. A shear thickness vibration's k² is up to 11.6%, with the normal along (x, y, z) = (0.00, −0.97, 0.24). Its motion is along (x, y, z) = (1.00, 0.00, 0.00), with an e of 0.99 C/m² in size and a stiffness at zero field of 83.3 GPa. The static permittivity along that normal is 10.0.", "In a film that its substrate holds in the plane, the transverse coefficient e₃₁,f, which is the charge on its faces for a stretch in the plane, is up to 1.58 C/m² in size, with the film's normal along a. With that normal, e₃₁,f is +1.58 C/m² for a stretch along (x, y, z) = (0.00, 0.96, 0.29), against +0.13 for one across that. Of the +1.58, −0.38 comes from the electrons with the atoms held, and +1.96 from the atoms' shifts, to which the vibration at 108 cm⁻¹ (55% Nd and 31% O, by kinetic energy) gives +1.48. The harvesting figure e₃₁,f²/ε is up to 28.7 GPa, with the normal along a, where the film's relative permittivity is 9.9.", "In size, the largest longitudinal d is 6.1 pC/N, along a. The largest voltage coefficient g of a plate with electrodes on its faces, which is d over the free crystal's permittivity, both along its normal, is 60.8 mV m/N, along a. The largest shear coefficient of any cut is 13.4 pC/N in size, with the field along (x, y, z) = (0.00, −0.96, 0.30), and the shear in a plane that contains the field. The crystal isn't polar, so an equal pressure on all sides gives no polarisation."]}, "run_times": {"this_property": ["Our DFT code, r²SCAN DFPT Γ-point phonons, permittivity and Born charges with their ground state (20 atoms, 4×4×4 k-mesh): 4.8 min on 16 vCPUs (Intel Xeon).", "Our DFT code, r²SCAN single point with Berry-phase polarisation, 5 runs (20 atoms, 5×5×5 k-mesh): 25 to 41 s each on 4 vCPUs (AMD EPYC), summing to 2.7 min.", "Together these used 87 vCPU-minutes."]}}